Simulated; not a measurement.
{"formula": "Y3FeGa3Sn2", "space_group": "P-62m", "property": "magnetic ground state among collinear orders", "method": {"name": "r²SCAN", "program": "dft", "known_error": "On metals of V to Ni other than oxides and halides in our tests, it told rightly whether a magnet has a net moment or is an antiferromagnet in 82 of 96, made strong magnets' net moments 14% too large on average, and gave moments to 13 of 22 that have no magnetic order. Its competing phases and elements may have used any of our builds. Put on one zero, their energies agreed within 0.13 meV per atom in nine of ten, but about one magnetic run in fifty ended in another state."}, "notes": ["The moments are spins alone, and a site's is that within a sphere whose radius is about 0.4 of its atom's shortest bond.", "The values with spin–orbit coupling rest on a further run, with no atom moved and the spins started along c. All the others leave it out.", "r²SCAN puts the magnetic metals Cr, Fe and Co too low in energy beside many of their compounds, so one that has been made can seem unstable, most of all where that element is among its competing phases.", "Plain r²SCAN's moments in the antiferromagnetic metals that we tested were about right where the measured ones are large, but 1 to 2 μB too high where those are about 2 μB or less. Plain r²SCAN also gives moments, small or large, to many metals that have no magnetic order."], "caution": "Some of these results are doubtful; see the notes after them.", "structure": {"cell": {"a": 7.282, "c": 4.258}, "sites": [["Y", "3f", 0.3831, 0, 0], ["Fe", "1a", 0, 0, 0], ["Ga", "3g", 0.7827, 0, 0.5], ["Sn", "2d", "1/3", "2/3", 0.5]], "relaxed_in": "r²SCAN", "starting_structure": "a calculated one from the Alexandria database"}, "values": {"magnetic_order": "antiferromagnetic", "kind_of_order_is_decided_in_this_method": true, "net_moment_μB_per_formula_unit": 0.0, "site_moments_μB": {"Y": [0.06, -0.06, 0.03, -0.03], "Fe": [2.18, -2.18]}, "with_spin_orbit": {"sizes_of_spin_moments_μB": {"Fe": 2.19}}, "without_it_on_the_same_k_points": {"sizes_of_spin_moments_μB": {"Fe": 2.2}}}, "ground_state": {"method": "r²SCAN", "program": "dft", "energy_above_hull_meV_per_atom": 127}, "notes_on_the_results": {"notes": ["Spins are opposed in all of the Fe–Fe pairs at 4.26 Å. The spins form alternating (101) layers, 3.5 Å apart.", "This is the lowest state found from six collinear starts. With the two compared states relaxed and with the full k-points, this state lies 281 meV per Fe below parallel spins.", "In its magnetic order, a distortion shifts atoms by up to 0.02 Å, which is averaged out in the structure that is given."]}}